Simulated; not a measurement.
{"formula": "Ba5Er8Zn4O21", "space_group": "I4/m", "property": "electric field gradients and quadrupole couplings", "method": {"name": "r²SCAN", "program": "our DFT code", "known_error": "In our tests on 74 crystals, 83 quadrupole couplings of various elements lay typically 10% from the measured ones, and within 25% four times in five, though small ones can be far off."}, "notes": ["The gradients are for atoms at rest. Vzz is the tensor's principal value of largest size. A coupling is the size of eQVzz/h, for the isotope's tabulated quadrupole moment Q (Stone, IAEA, INDC(NDS)-0833, 2021). A site's number counts its element's sites in the structure's order.", "Any hyperfine field from the 4f moments of Er is left out.", "The remaining notes are on the crystal's structure and ground state.", "Er is calculated as trivalent, with its 4f electrons held in the core, so their moment and levels are left out. Its PAW file is pslibrary's, regenerated with an added f projector that was set by agreement with VASP.", "The gap in r²SCAN is usually too narrow, but the 4f levels that are left out, above all Pr's and Tb's, can really lie inside a wide gap, and make the real one narrower still."], "caution": "Some of these results are doubtful; see the notes after them.", "values": {"sites": {"Ba1": {"Vzz_1e21_V_per_m2": -8.45, "asymmetry": 0.0, "isotope": "137Ba", "quadrupole_coupling_size_MHz": 48.2, "highest_NQR_line_MHz": 24.1}, "Ba2": {"Vzz_1e21_V_per_m2": 6.26, "asymmetry": 0.11, "isotope": "137Ba", "quadrupole_coupling_size_MHz": 35.7, "highest_NQR_line_MHz": 17.9}, "Er1": {"Vzz_1e21_V_per_m2": null}, "Er2": {"Vzz_1e21_V_per_m2": null}, "Zn": {"Vzz_1e21_V_per_m2": 3.93, "asymmetry": 0.3, "Vzz_axis": "at right angles to c", "isotope": "67Zn", "quadrupole_coupling_size_MHz": 11.6, "highest_NQR_line_MHz": 3.42}, "O1": {"Vzz_1e21_V_per_m2": -0.74, "asymmetry": 0.0, "isotope": "17O", "quadrupole_coupling_size_MHz": 0.458, "highest_NQR_line_MHz": 0.137}, "O2": {"Vzz_1e21_V_per_m2": 3.35, "asymmetry": 0.26, "isotope": "17O", "quadrupole_coupling_size_MHz": 2.08, "highest_NQR_line_MHz": 0.615}, "O3": {"Vzz_1e21_V_per_m2": 1.75, "asymmetry": 0.72, "isotope": "17O", "quadrupole_coupling_size_MHz": 1.09, "highest_NQR_line_MHz": 0.301}, "O4": {"Vzz_1e21_V_per_m2": 2.65, "asymmetry": 0.54, "isotope": "17O", "quadrupole_coupling_size_MHz": 1.64, "highest_NQR_line_MHz": 0.468}}}, "structure": {"cell": {"a": 13.642, "c": 5.661}, "sites": [["Ba", "2a", 0, 0, 0], ["Ba", "8h", 0.1398, 0.4641, 0], ["Er", "8h", 0.168, 0.7525, 0], ["Er", "8h", 0.3577, 0.5881, 0], ["Zn", "8h", 0.0405, 0.2498, 0], ["O", "2b", 0, 0, 0.5], ["O", "8h", 0.0386, 0.6294, 0], ["O", "16i", 0.0482, 0.8226, 0.2502], ["O", "16i", 0.1481, 0.2574, 0.2481]], "relaxed_in": "r²SCAN", "starting_structure": "a measured one from the Crystallography Open Database"}, "ground_state": {"method": "r²SCAN", "program": "our DFT code", "energy_above_hull_meV_per_atom": 0, "magnetic_order_without_4f_moments": "none"}, "notes_on_the_results": {"notes": ["In 10²¹ V/m², Vzz comes out as +4.02 (asymmetry 0.16) at Er1 and +8.78 (asymmetry 0.89) at Er2. That isn't given as a value, since the 4f electrons are frozen as a round shell, which leaves out their own gradient.", "Where the asymmetry is near 1, Vzz's sign and axis say little."]}, "run_times": {"this_property": ["Our DFT code, r²SCAN single point with electric field gradients (38 atoms, 81 k-points): 18 s on 16 vCPUs (AMD EPYC)."]}}